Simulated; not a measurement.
{"formula": "Ba2Ni3O8", "space_group": "C2/m", "property": "surface energy and band edges", "of": {"face": "(1 1 0)", "termination": "O, with O at 0.55 Å and Ba at 0.68 Å beneath it as cut"}, "method": {"name": "r²SCAN+U (U = 2.4 eV on Ni) on a slab, with HSE06 for the band edges that are marked so", "program": "dft", "known_error": "In our tests on ten faces, ionisation energies were on average 0.4 eV off in HSE06 and 0.8 in r²SCAN, and up to 1.1 and 1.7 too low (MgO), and seven faces' affinities 0.3 and 0.4 eV off on average, and up to 0.9 and 1.2; the surface energy is untested. No slab in those tests had a U."}, "notes": ["The slab has no spin, so any moment that Ni would take up at the face is left out.", "The band edges are the crystal's own, and leave out the face's states in the gap.", "The cut breaks 6.1 Ba–O (2.47 Å) and 6.1 Ni–O (1.86 Å) bonds per nm², for the two new faces together.", "With a U, the d or f electrons at a face may have several states, and no other was sought.", "The slab is bare and stoichiometric. A learned potential (PET-OMat) chose its cut and starting positions, from which r²SCAN+U relaxed it, with its middle held. A reconstruction may have been missed.", "The remaining notes are on the crystal's structure and ground state.", "In a compound of low-spin Fe, Co or Ni without moments, the gap in r²SCAN+U can be too wide as well as too narrow."], "caution": "Some of these results are doubtful; see the notes after them.", "values": {"surface_energy_J_per_m2": 0.65, "ionisation_energy_eV": 4.13, "electron_affinity_eV": 3.17, "ionisation_energy_hse06_eV": 4.99, "electron_affinity_hse06_eV": 2.75, "gap_at_face_eV": 0.6, "empty_surface_states_below_conduction_bottom_eV": 0.36, "tensile_surface_stress_averaged_over_directions_N_per_m": 1.4, "outer_atoms_move_out_from_slab_middle_A": {"O": -0.66}}, "structure": {"cell": {"a": 12.28, "b": 5.832, "c": 5.016, "beta": 108.85}, "sites": [["Ba", "4i", 0.2802, 0, 0.8191], ["Ni", "2a", 0, 0, 0], ["Ni", "4h", 0, 0.2501, 0.5], ["O", "4i", 0.0833, 0, 0.3925], ["O", "4i", 0.4099, 0, 0.5285], ["O", "8j", 0.0841, 0.2208, 0.8802]], "relaxed_in": "r²SCAN+U (U = 2.4 eV on Ni)", "starting_structure": "a guess, made by putting other elements into a known structure and scaling its cell", "slab": {"atoms": 52, "thickness_A": 20.8, "surface_cell": {"a": 5.02, "b": 6.8, "gamma": 107.0}}}, "ground_state": {"method": "r²SCAN+U", "program": "dft", "energy_above_hull_meV_per_atom": 184, "magnetic_order": "none"}, "notes_on_the_results": {"notes": ["The band edges in HSE06 rest on its gap for the crystal, of 2.23 eV. If this gap lies between the filled and the empty d levels of Ni, HSE06 may overstate it, since in pyrite it sets such levels over 1 eV farther apart than GW does (Zhang and Jiang, 2021, Front. Chem. 9, 747972).", "Another cut of this face, which the learned potential puts about as low or lower, wasn't calculated to the end or failed a check."]}, "run_times": {"this_property": ["The learned potential PET-OMat, first guess at the structure, which DFT may not use (13 atoms): 12 s on 4 vCPUs (AMD EPYC).", "The learned potential PET-OMat, screening and relaxations of candidate slabs, 3 runs (at most 128 atoms): from 2.1 min (1 face) to 8.9 min (16 faces) on 16 vCPUs (AMD EPYC), summing to 15 min.", "r²SCAN+U relaxation in a fixed cell, 6 runs (cell with vacuum): from 43 s (39 atoms, 20 k-points, 8 steps) to 2.8 min (52 atoms, 12 k-points, 25 steps) on 16 vCPUs (AMD EPYC), summing to 9.4 min.", "r²SCAN+U single point, 11 runs: from 16 s (39 atoms, 12 k-points, cell with vacuum) to 3.2 min (52 atoms, 88 k-points, cell with vacuum) on 16 vCPUs (AMD EPYC), summing to 12 min.", "r²SCAN+U single point, 2 runs (13 atoms): 23 s (220 k-points) and 28 s (210 k-points) on 4 vCPUs (AMD EPYC).", "r²SCAN+U single point with band energies, 2 runs (cell with vacuum): 66 s (52 atoms, 30 k-points, bands at 29 k-points) and 1.9 min (78 atoms, 20 k-points, bands at 20 k-points) on 16 vCPUs (AMD EPYC).", "r²SCAN+U single point with band energies, 2 runs (13 atoms, bands at 1 k-point): 14 s (135 k-points) and 15 s (100 k-points) on 4 vCPUs (AMD EPYC).", "HSE06 single point with band energies (13 atoms, 100 k-points, bands at 5 k-points): 31 s on 16 vCPUs (AMD EPYC).", "HSE06 single point, 2 runs (cell with vacuum): 1.9 min (39 atoms, 12 k-points) and 2.9 min (52 atoms, 9 k-points) on 16 vCPUs (AMD EPYC).", "Together these used 12 vCPU-hours.", "These runs were for 4 cuts of its faces together."]}}